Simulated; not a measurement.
{"formula": "Sm2Tl", "space_group": "Pmmn", "property": "electric field gradients and quadrupole couplings", "method": {"name": "r²SCAN", "program": "our DFT code", "known_error": "In our tests on 74 crystals, none a known magnet or with a U, 83 quadrupole couplings lay typically 10% from the measured ones, but small ones can be far off, and in four salts with nearly degenerate d orbitals Fe's Mössbauer splittings were mostly 1.6 to 3 times too large."}, "notes": ["The gradients are for atoms at rest. Vzz is the tensor's principal value of largest size. A site's number counts its element's sites in the structure's order.", "Spin–orbit coupling is left out, which can move the gradients at and beside Tl. In our tests it moved some heavy elements' by next to nothing, and Bi's in Bi₂Se₃ by over half.", "We haven't compared a gradient at Tl1 and Tl2 with measurement, so the known error doesn't cover it.", "The gradients are those of the magnetic state, whose order, uneven filling of the orbitals or slight distortion can give a site a gradient or an asymmetry that the structure's symmetry forbids. Where it makes a site's atoms differ, the largest is given.", "In our tests on five metals of lanthanides with 4f in the core, each relaxed in both codes, our DFT code's and VASP's gradients at atoms other than the lanthanide and Pt differed by up to a quarter, and small ones and their asymmetries by more.", "The remaining notes are on the crystal's structure and ground state.", "Sm is calculated as trivalent, with its 4f electrons held in the core, so their moment and levels are left out. Its PAW file is pslibrary's, regenerated with an added f projector that was set by agreement with VASP.", "The ground state's values with spin–orbit coupling are our DFT code's without it, plus the changes that VASP finds in r²SCAN, since our DFT code can't add it with our PAW files that hold 4f electrons in the core.", "r²SCAN can give a metal moments that are too large, or that the real one lacks, and can choose the wrong order."], "caution": "Some of these results are doubtful; see the notes after them.", "structure": {"origin_choice": 2, "cell": {"a": 5.53, "b": 6.84, "c": 9.436}, "sites": [["Sm", "2a", 0.25, 0.25, 0.0755], ["Sm", "2b", 0.25, 0.75, 0.4047], ["Sm", "4e", 0.25, 0.5156, 0.7395], ["Tl", "2a", 0.25, 0.25, 0.416], ["Tl", "2b", 0.25, 0.75, 0.0762]], "relaxed_in": "r²SCAN", "starting_structure": "a measured one from the Crystallography Open Database"}, "values": {"sites": {"Sm1": {"Vzz_1e21_V_per_m2": null}, "Sm2": {"Vzz_1e21_V_per_m2": null}, "Sm3": {"Vzz_1e21_V_per_m2": null}, "Tl1": {"Vzz_1e21_V_per_m2": -4.62, "asymmetry": 0.65, "Vzz_axis": "along a"}, "Tl2": {"Vzz_1e21_V_per_m2": -4.97, "asymmetry": 0.2, "Vzz_axis": "along c (towards a neighbouring Sm)"}}}, "ground_state": {"method": "r²SCAN", "program": "our DFT code", "energy_above_hull_meV_per_atom": 3, "magnetic_order_without_4f_moments": "ferromagnetic", "kind_of_order_is_decided_in_this_method": false}, "notes_on_the_results": {"notes": ["In 10²¹ V/m², Vzz comes out as −4.94 (asymmetry 0.04) at Sm1, −4.14 (asymmetry 0.91) at Sm2 and +3.2 (asymmetry 0.43) at Sm3. That isn't given as a value, since the 4f electrons are frozen as a round shell, which leaves out their own gradient.", "By Löwdin's projections, Tl1's p orbital along the axis of Vzz holds 0.87 electrons, and the two across it 0.86 each on average; Tl2's p orbital along the axis of Vzz holds 0.88 electrons, and the two across it 0.87 each on average. These counts move charge from anions to cations, so they compare only between sites with like neighbours, and to about 0.03 electron. In our tests an imbalance of under 0.2 electron followed the gradient poorly.", "Where the asymmetry is near 1, Vzz's sign and axis say little.", "The remaining notes are on the crystal's structure and ground state.", "The crystal's relaxation began in space group P6_3/mmc with 6 atoms in the primitive cell, and didn't keep that symmetry.", "The magnetic order is undecided, since the lowest states are too close to rank with confidence."]}, "run_times": {"this_property": ["Our DFT code, r²SCAN single point with electric field gradients, 2 runs (24 atoms, spin-polarised): 84 s (140 k-points) and 2.9 min (288 k-points) on 16 vCPUs (AMD EPYC).", "Our DFT code, r²SCAN single point (24 atoms, 288 k-points, spin-polarised): 4.0 min on 16 vCPUs (AMD EPYC).", "Together these used 2.2 vCPU-hours."]}}